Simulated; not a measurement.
{"film": "amorphous InGaZnO₄ of low density (5.24 g/cm³)", "defect": "one H in an oxygen vacancy", "method": "Plane-wave PAW DFT in VASP 6.6.1, with the potentials In_d, Ga_d_GW, Zn, O and H, at 450 eV, in a periodic amorphous cell of about 72 metal atoms, made self-consistent at the one k-point (¼, ¼, ¼). Each run begins with a rough one in PBEsol, which in a charged cell gives a BRMIX warning, as it starts from neutral atoms. Every run is a single point at a structure that r²SCAN relaxed in our DFT code, in a cell that a learned potential had quenched. A defect's structure is a minimum from a search about one site. It needn't be the lowest there, nor its charge the stable one. The cell has one defect for about 100 O, and a uniform background cancels any charge. Its O are matched to the perfect film's by the least movement, which also names any vacant site, and a distance from the defect is from the nearest of that site and its H. r²SCAN and LAK are meta-GGAs, and HSE06 is a screened hybrid. A quadrupole coupling, as NMR sees it, is C_Q = eQV_zz/h, where V_zz is the largest principal value in size of the electric field gradient at the nucleus, with the atoms at rest and no spin. η is that tensor's asymmetry, from 0 to 1, and near 1 the sign of C_Q means little. Q is 2.85783 for ²H, −25.58 for ¹⁷O, 772 for ¹¹⁵In, 107 for ⁷¹Ga and 122 for ⁶⁷Zn, in mb (Pyykkö, Mol. Phys. 116, 1328, 2018), the last good to 8%. The cores are frozen, so their polarisation is left out. The atoms described are any H, any hydroxyl's O, the nearest metal to any H on metal and, where electrons are trapped, the nearby metal or pair of metals whose spheres gain most s electrons in r²SCAN. Beside an H, those must also match the metals that hold the electrons in our DFT code. If that leaves no O or no metal, the most changed one is added, which is that within 4 Å whose 1s level the defect moves most, up or down. In, Ga and Zn count as bonded to O within 2.65, 2.35 and 2.5 Å, and to H within 2.45, 2.2 and 2.25, and H to O within 1.3.", "film's_making": "The film is modelled by 8 cubic, periodic and stoichiometric cells of 168 atoms, with no surface and no hydrogen of their own. A learned potential cooled each from a melt, at 10 K/ps from 1,900 to 700 K, in a swollen box that it then released, which left it less dense, with wider voids. r²SCAN relaxed the cells to zero pressure, though a cube keeps a shear stress of about 1 GPa, and aged them: it put a vacancy (neutral, and +2) or a proton at each O, or a hydride beside each metal atom, relaxed, undid that and relaxed again, and kept any form that was over 0.04 eV lower with no O–O or metal–metal bond. A wider search can still find lower ones. A sputtered or ALD film isn't made so, and its structure may differ.", "known_errors": "Against PySCF's r²SCAN with all electrons in 11 small molecules, the gradients at In, Ga and Zn were on average 10 to 12% too small with the usual potentials, and 2 to 4% with semicore ones, which free the next s and p shells. With either they were about 4% too small at O, and 3% too large at H. In four cells of amorphous InGaZnO₄, semicore potentials raised In's by 10%, Ga's by 9% and Zn's by 4%. No value here is corrected for that. In five defects' cells with the usual potentials, a cutoff of 600 eV or four k-points moved an element's in r²SCAN by under 1% on average. No larger cell was tried, and no second code has repeated a film.", "lab_check": "Against seven measured couplings of Zn, Ga and O in crystalline oxides and hydroxides, r²SCAN's median miss was 20%, which misses our bar of 15%, LAK's 20% and HSE06's 18%. r²SCAN's were 20 to 26% too small at three Ga, 43% at the one Zn, and up to 17% too large at three O. With semicore potentials, which we tried afterwards, its median miss was 18%. We found none at In or H, or in a film.", "series": "Quadrupole couplings: single H atoms in oxygen vacancies in amorphous InGaZnO₄ of low density (5.24 g/cm³)", "cell": {"name": "cell 5, site 109", "atoms_with_no_defect": "In24 Ga24 Zn24 O96", "side_Å": 13.19, "film's_density_g/cm³": 5.24}, "charge": "+1", "hydrogen_is": "H on metal", "metals_about_the_vacant_site_in_the_perfect_film": "Ga2Zn", "atoms_within_4_Å_of_the_defect_or_described_below,_by_their_numbers_in_this_cell,_xyz_in_Å": "the vacant site: -0.28 -0.16 -0.15; H 167: 0.00 0.00 0.00; Ga 27: 0.34 1.47 -0.64; Ga 33: 1.36 -1.18 0.03; Zn 67: -1.86 -1.82 -1.41; O 140: 1.64 -1.13 -1.78; O 87: 0.63 -2.62 0.84; O 101: 2.52 -0.43 1.26; O 132: -0.61 2.84 0.11; O 77: 0.28 1.59 -2.45; O 116: 1.99 2.15 -0.24; Zn 54: 0.27 -0.26 -3.11; O 147: -2.53 1.12 1.52; Zn 62: -0.98 2.22 1.91; O 113: -3.26 -1.06 -0.38; Ga 26: -3.46 0.76 0.01; O 118: -1.58 -0.73 -3.17; O 146: -0.55 -3.09 -1.81; O 93: -2.82 1.70 -1.43; O 80: 0.77 1.95 2.71; Ga 43: 2.22 0.79 2.67", "nuclei": [{"nucleus": "²H of atom 167", "is": "an H on metal", "neighbours_(and_how_many_O_each_metal_has)": "Ga at 1.64 Å (3 O), Ga at 1.80 Å (3 O); nearest O at 2.67 and 2.82 Å", "C_Q_MHz": {"r²SCAN": 0.064, "LAK": 0.066, "HSE06": 0.066}, "η": {"r²SCAN": 0.41, "LAK": 0.4, "HSE06": 0.42}}, {"nucleus": "¹⁷O of atom 87", "is": "the most changed O within 4 Å", "neighbours_(and_how_many_O_each_metal_has)": "Ga at 1.80 Å (3 O), Zn at 1.90 Å (4 O), In at 2.12 Å (5 O)", "from_the_defect_Å": 2.81, "in_the_perfect_film": "Ga at 1.81 Å (4 O), Zn at 1.88 Å (4 O), In at 2.09 Å (5 O)", "moved_from_there_Å": 0.14, "in_the_perfect_film_in_r²SCAN": {"C_Q_MHz": 4.21, "η": 0.77}, "C_Q_MHz": {"r²SCAN": -4.35, "LAK": -4.12, "HSE06": -4.49}, "η": {"r²SCAN": 0.65, "LAK": 0.62, "HSE06": 0.67}}, {"nucleus": "⁷¹Ga of atom 27", "is": "the nearest metal to an H on metal", "neighbours": "O at 1.81, 1.83 and 1.83 Å; H at 1.64 Å; nearest metal Zn at 2.68 Å", "from_the_defect_Å": 1.64, "in_the_perfect_film": "O at 1.81, 1.83, 1.84 and 1.85 Å; nearest metal Zn at 2.68 Å", "moved_from_there_Å": 0.15, "in_the_perfect_film_in_r²SCAN": {"C_Q_MHz": 12.8, "η": 0.68}, "C_Q_MHz": {"r²SCAN": -4.9, "LAK": -4.9, "HSE06": -5.2}, "η": {"r²SCAN": 0.96, "LAK": 0.89, "HSE06": 0.84}}], "other_atoms_within_4_Å": {"columns": "the atom (and its neighbours), its distance from the defect in Å, C_Q in MHz in the perfect film in r²SCAN, the same here in r²SCAN, LAK and HSE06, and η here in r²SCAN", "rows": ["Ga 33 (3 O and 1 H, was 4 O) 1.80 -12.3 34.1 34.2 35.7 0.41", "Zn 67 (4 O) 2.62 -20.4 -37.9 -38.0 -40.0 0.76", "O 140 (Ga2Zn) 2.67 4.83 5.08 4.76 5.28 0.91", "O 101 (InGa2) 2.85 6.68 6.82 6.41 7.02 0.55", "O 132 (GaZn3) 2.90 2.31 2.44 2.36 2.51 0.45", "O 77 (Ga2Zn) 2.93 4.74 5.07 4.78 5.24 0.77", "O 116 (GaZn2) 2.94 3.44 3.50 3.29 3.52 0.18", "Zn 54 (4 O) 3.02 -15.6 -18.7 -18.9 -19.4 0.98", "O 147 (InGaZn) 3.08 5.43 5.35 4.84 5.58 0.68", "Zn 62 (4 O) 3.08 29.0 27.7 28.1 28.1 0.24", "O 113 (InGaZn) 3.12 5.05 5.22 4.92 5.37 0.16", "Ga 26 (4 O) 3.31 -5.5 -5.7 -5.8 -5.9 0.54", "O 118 (InZn3) 3.34 -2.18 -2.01 -1.79 -2.18 0.09", "O 146 (In2Zn) 3.38 4.50 -3.19 -3.11 -3.19 0.76", "O 93 (GaZn2) 3.39 4.73 4.81 4.44 5.01 0.34", "O 80 (InGaZn) 3.42 5.29 5.31 4.95 5.54 0.65", "Ga 43 (4 O) 3.56 22.5 21.4 21.3 22.3 0.63"]}, "run_times": ["r²SCAN ground state, with core levels and field gradients, in VASP, 2 runs (168 atoms): 704 to 764 s each on 16 vCPUs (AMD EPYC, Intel Xeon).", "LAK ground state, with core levels and field gradients, in VASP (168 atoms): 995 s on 16 vCPUs (AMD EPYC).", "HSE06 ground state, with core levels and field gradients, in VASP (168 atoms): 2,451 s on 16 vCPUs (AMD EPYC)."]}